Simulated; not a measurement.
{"formula": "Sr2IrSi", "space_group": "R3m", "property": "Bader charges", "method": {"name": "r²SCAN+rVV10, with Bader's analysis of the density", "program": "our DFT code", "known_error": "In our tests on over 100 crystals, our DFT code's and VASP's mean charges of an element differed by 0.01 e in the median, and by about 0.3 e at most, in perchlorates, where our DFT code's match a calculation with all the electrons."}, "notes": ["Sites are numbered by element in the order of the structure's list, and are given only where an element's atoms differ by 0.05 e or more.", "A Bader charge is not an oxidation state: in a salt it's usually smaller, and in an alloy it also counts how the atoms share the space.", "Our own script averages the atoms' charges, and gives any maximum of the density on a bond between two like atoms of a non-metal or metalloid to those atoms.", "Electrons between the atoms, as in an electride, count as an atom's unless the density has a maximum there.", "The values leave out spin–orbit coupling."], "values": {"mean_charges_e": {"Sr": 0.92, "Ir": -2.22, "Si": 0.38}, "charges_of_unlike_sites_e": {"Sr1": 0.88, "Sr2": 0.96}, "mean_basin_volumes_Å3": {"Sr": 35.5, "Ir": 34.3, "Si": 18.7}}, "structure": {"cell": {"a": 4.142, "c": 25.045}, "sites": [["Sr", "3a", 0, 0, 0], ["Sr", "3a", 0, 0, 0.1723], ["Ir", "3a", 0, 0, 0.4194], ["Si", "3a", 0, 0, 0.7529]], "relaxed_in": "r²SCAN+rVV10", "starting_structure": "a calculated one from the Alexandria database"}, "ground_state": {"method": "r²SCAN+rVV10", "program": "our DFT code", "energy_above_hull_meV_per_atom": 17, "magnetic_order": "none"}, "run_times": {"this_property": ["Our DFT code, r²SCAN+rVV10 single point with Bader charges (4 atoms, 2,048 k-points): 27 s on 4 vCPUs (AMD EPYC)."]}}